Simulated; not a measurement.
{"series": "Capture at the levels of Be_Ga–Cd_Ga in wurtzite GaN", "what_changes": "the charge", "about": "These values are gathered from the members' own records, and the series may have further members that aren't given here. A pair of members is compared in the methods that have both. The methods disagree on it if two put it in opposite orders, each by more than any stated margin, and it's otherwise too close to tell if one is within that margin. Signs are counted likewise. A percentage is null where the mean size is within the margin. Agreement between methods doesn't show that they're right.", "quantities": [{"quantity": "the level above the valence band, in eV", "methods_and_checks": ["DFT, in supercells of 120 to 224 sites, with the screened hybrid HSE06, r²SCAN with 1/ε∞ of exact exchange (DD-r²SCAN), the middle-range hybrid HISS and plain r²SCAN. Each has its own band edges and its own curves, along the line between the two charges' minima. A small v is a vacancy. HSE06's levels passed their lab check, missing 55 measured ones, mostly in Si, Ge and GaN, by 0.13 eV on average (10% of the gap), while HISS's and r²SCAN's failed it. HSE06's differences within a host missed by 0.14 eV, nearly their own mean size, its only three in oxides were about 0.4 eV too shallow, and no gate oxide or silicon nitride was checked."], "members": [{"member": "(+1/0)", "note": "0 is never the stable charge. It's outside the gap in r²SCAN.", "HSE06": 0.52, "DD-r²SCAN": 0.72, "HISS": 0.89, "r²SCAN": -0.04}, {"member": "(0/-1)", "note": "0 is never the stable charge. Its own record has further notes. It's outside the gap in r²SCAN.", "HSE06": 0.47, "DD-r²SCAN": 0.46, "HISS": 0.74, "r²SCAN": -0.34}, {"member": "(-1/-2)", "note": "Its own record has further notes.", "HSE06": 1.18, "DD-r²SCAN": 1.45, "HISS": 1.53}]}, {"quantity": "the mean of the two charges' relaxation energies, in eV", "methods_and_checks": ["DFT, in supercells of 120 to 224 sites, with the screened hybrid HSE06, r²SCAN with 1/ε∞ of exact exchange (DD-r²SCAN), the middle-range hybrid HISS and plain r²SCAN. Each has its own band edges and its own curves, along the line between the two charges' minima. A small v is a vacancy. These missed their lab check: 20 in HSE06, mostly in GaN, were too large by 0.17 eV on average (53% of their mean), as an offset and not a factor, though changes within a host were good to 28%."], "members": [{"member": "(+1/0)", "note": "0 is never the stable charge. HSE06's, DD-r²SCAN's and r²SCAN's rest on an extended curve.", "DD-r²SCAN": 1.07, "HISS": 1.17}, {"member": "(0/-1)", "note": "0 is never the stable charge. Its own record has further notes.", "HSE06": 1.94, "HISS": 2.42}, {"member": "(-1/-2)", "note": "Its own record has further notes.", "HSE06": 0.5, "DD-r²SCAN": 0.54, "HISS": 0.67, "r²SCAN": 0.33}]}, {"quantity": "the classical barrier to capturing an electron, in eV, where the level is in the gap and the curves give one under 2.5", "methods_and_checks": ["DFT, in supercells of 120 to 224 sites, with the screened hybrid HSE06, r²SCAN with 1/ε∞ of exact exchange (DD-r²SCAN), the middle-range hybrid HISS and plain r²SCAN. Each has its own band edges and its own curves, along the line between the two charges' minima. A small v is a vacancy. These missed their lab check: half of 16 in HSE06 were 0.12 to 2.3 eV where the measured activation energy is under 0.09, so a high one doesn't show that the real capture is slow."], "members": [{"member": "(+1/0)", "note": "0 is never the stable charge."}, {"member": "(0/-1)", "note": "0 is never the stable charge. Its own record has further notes. DD-r²SCAN's rests on an extended curve. In HISS the carrier moves to other atoms on the way to the conduction band, and the curves follow it.", "HSE06": 0.05, "DD-r²SCAN": 0.01, "HISS": 0.02}, {"member": "(-1/-2)", "note": "Its own record has further notes."}]}, {"quantity": "the classical barrier to capturing a hole, in eV, where the level is in the gap and the curves give one under 2.5", "methods_and_checks": ["DFT, in supercells of 120 to 224 sites, with the screened hybrid HSE06, r²SCAN with 1/ε∞ of exact exchange (DD-r²SCAN), the middle-range hybrid HISS and plain r²SCAN. Each has its own band edges and its own curves, along the line between the two charges' minima. A small v is a vacancy. These missed their lab check: half of 16 in HSE06 were 0.12 to 2.3 eV where the measured activation energy is under 0.09, so a high one doesn't show that the real capture is slow."], "members": [{"member": "(+1/0)", "note": "0 is never the stable charge. DD-r²SCAN's and HISS's rest on an extended curve.", "HSE06": 0.06, "DD-r²SCAN": 0.02, "HISS": 0.02}, {"member": "(0/-1)", "note": "0 is never the stable charge. Its own record has further notes.", "DD-r²SCAN": 0.07}, {"member": "(-1/-2)", "note": "Its own record has further notes. HSE06's, DD-r²SCAN's and r²SCAN's rest on an extended curve."}]}]}